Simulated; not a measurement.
{"formula": "MgBe2F6", "space_group": "C2/c", "property": "spin–orbit splittings at the band edges", "method": {"name": "r²SCAN with spin–orbit coupling", "program": "dft", "known_error": "In our tests on 11 semiconductors with no atom heavier than tellurium, r²SCAN's split-off energies were typically 5% under the measured ones (in Carrier and Wei, arXiv:cond-mat/0403409), while its gaps are usually too narrow, and its spin splittings have had only one test against measurement (Sakano et al., arXiv:1205.3005)."}, "notes": ["The bands, and so the gap, were made self-consistent with spin–orbit coupling, with no atom moved.", "The crystal has an inversion, which with time reversal keeps every level twofold, so no band's spins are split.", "Coordinates of k are in the reciprocal axes of the conventional cell.", "The remaining notes are on the crystal's structure and ground state.", "The gap of a halide in r²SCAN is typically 25 to 35% too narrow, by our tests."], "structure": {"cell": {"a": 9.374, "b": 8.615, "c": 5.141, "beta": 109.32}, "sites": [["Mg", "4e", 0, 0.1052, 0.25], ["Be", "8f", 0.1987, 0.416, 0.2363], ["F", "8f", 0.1211, 0.0698, 0.6479], ["F", "8f", 0.145, 0.2489, 0.2015], ["F", "8f", 0.1447, 0.4965, 0.4582]], "relaxed_in": "r²SCAN", "starting_structure": "a calculated one from the Alexandria database"}, "values": {"r²SCAN_gap_without_the_coupling_eV": 8.89, "r²SCAN_gap_with_the_coupling_eV": 8.89, "valence_top_at": "zone-boundary point k = (1, 0, 0)", "conduction_bottom_at": "Γ", "valence_spin_splitting_meV": 0, "valence_spin_splitting_coefficient_α_eV_Å": 0, "conduction_spin_splitting_meV": 0, "conduction_spin_splitting_coefficient_α_eV_Å": 0}, "ground_state": {"method": "r²SCAN", "program": "dft", "energy_above_hull_meV_per_atom": 12, "magnetic_order": "none"}, "notes_on_the_results": {"notes": ["Without the coupling, neither edge is a threefold level that lies clear of the other bands, so no split-off energy is given."]}, "run_times": {"this_property": ["r²SCAN+SOC single point with band energies (18 atoms, 48 k-points, with a search for the band edges over many further k-points): 12 s on 16 vCPUs (Intel Xeon)."]}}